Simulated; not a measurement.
{"formula": "Cu2CdSiSe2S2", "space_group": "C2", "property": "shifts of the vibrations at Γ with pressure", "method": {"name": "harmonic modes at Γ, from force constants by perturbation theory in r²SCAN, in cells with 2% less and more volume, with the shape and atoms relaxed", "program": "The DFT code, with our own scripts for the modes and their slopes", "known_error": "In our tests on 14 insulators without moments, half of 62 measured slopes, all under 10 cm⁻¹ per GPa, were met within 0.4, and nine in ten within 1.1."}, "notes": ["A Grüneisen parameter is −d ln ν/d ln V, and a slope is that times the frequency over the bulk modulus, both at zero pressure and 0 K.", "In our tests, two codes' Grüneisen parameters differed by up to 0.15 for lines above 170 cm⁻¹, and mostly by up to 0.4 for those from 90 to 150, and none under 90 was compared. For a line near 90 cm⁻¹ that pressure softens fast, they were −5.9 and −4.4.", "Polar modes are taken at their transverse frequencies.", "The cell's angles change too, so the axes' changes needn't add up to the volume's.", "The remaining notes are on the crystal's structure and ground state.", "r²SCAN puts Cu's and Ag's filled d levels too high, so such a compound's gap is typically 0.6 to 1.1 eV too narrow, and can close."], "structure": {"cell": {"a": 11.878, "b": 5.59, "c": 5.598, "beta": 117.18}, "sites": [["Cu", "4c", 0.2504, 0, 0.2791], ["Cd", "2a", 0, 0.4972, 0], ["Si", "2b", 0, 0.018, 0.5], ["Se", "4c", 0.1342, 0.7866, 0.8546], ["S", "4c", 0.1269, 0.2277, 0.4059]], "relaxed_in": "r²SCAN", "starting_structure": "a calculated one from the Open Quantum Materials Database"}, "values": {"highest_mode_slope_cm-1_per_GPa": 8.5, "highest_mode_gruneisen_parameter": 1.3, "least_gruneisen_parameter_of_modes_from_50_cm-1": -1.9, "modes": [{"frequency_cm-1": 54, "symmetry": "B", "allowed_in": "Raman and infrared", "gruneisen_parameter": -1.9, "slope_cm-1_per_GPa": -1.4, "kinetic_energy_and_motion": "Cd 41%, Cu 32%, Se 19%"}, {"frequency_cm-1": 54, "symmetry": "A", "allowed_in": "Raman and infrared", "gruneisen_parameter": -1.9, "slope_cm-1_per_GPa": -1.4, "kinetic_energy_and_motion": "Cd 40%, Cu 32%, Se 21%"}, {"frequency_cm-1": 74, "symmetry": "A", "allowed_in": "Raman and infrared", "gruneisen_parameter": 0.7, "slope_cm-1_per_GPa": 0.7, "kinetic_energy_and_motion": "Cu 86%"}, {"frequency_cm-1": 80, "symmetry": "B", "allowed_in": "Raman and infrared", "gruneisen_parameter": 0.4, "slope_cm-1_per_GPa": 0.4, "kinetic_energy_and_motion": "Cd 65%"}, {"frequency_cm-1": 107, "symmetry": "A", "allowed_in": "Raman and infrared", "gruneisen_parameter": 1.4, "slope_cm-1_per_GPa": 2.0, "kinetic_energy_and_motion": "Cu 77%"}, {"frequency_cm-1": 108, "symmetry": "B", "allowed_in": "Raman and infrared", "gruneisen_parameter": 1.3, "slope_cm-1_per_GPa": 1.9, "kinetic_energy_and_motion": "Cu 78%"}, {"frequency_cm-1": 136, "symmetry": "B", "allowed_in": "Raman and infrared", "gruneisen_parameter": 2.6, "slope_cm-1_per_GPa": 4.9, "kinetic_energy_and_motion": "Cu 60%, Se 34%"}, {"frequency_cm-1": 158, "symmetry": "A", "allowed_in": "Raman and infrared", "gruneisen_parameter": 2.2, "slope_cm-1_per_GPa": 4.7, "kinetic_energy_and_motion": "Se 36%, Cu 35%, Cd 20%"}, {"frequency_cm-1": 164, "symmetry": "B", "allowed_in": "Raman and infrared", "gruneisen_parameter": 2.3, "slope_cm-1_per_GPa": 5.0, "kinetic_energy_and_motion": "Se 36%, Cu 31%, Cd 21%"}, {"frequency_cm-1": 183, "symmetry": "A", "allowed_in": "Raman and infrared", "gruneisen_parameter": 1.6, "slope_cm-1_per_GPa": 4.0, "kinetic_energy_and_motion": "Se 81%"}, {"frequency_cm-1": 184, "symmetry": "B", "allowed_in": "Raman and infrared", "gruneisen_parameter": 1.99, "slope_cm-1_per_GPa": 5.0, "kinetic_energy_and_motion": "Se 74%"}, {"frequency_cm-1": 191, "symmetry": "A", "allowed_in": "Raman and infrared", "gruneisen_parameter": 2.08, "slope_cm-1_per_GPa": 5.4, "kinetic_energy_and_motion": "Se 75%, Cu 18%"}, {"frequency_cm-1": 218, "symmetry": "B", "allowed_in": "Raman and infrared", "gruneisen_parameter": 1.46, "slope_cm-1_per_GPa": 4.3, "kinetic_energy_and_motion": "S 35%, Se 30%, Si 16%"}, {"frequency_cm-1": 269, "symmetry": "B", "allowed_in": "Raman and infrared", "gruneisen_parameter": 1.79, "slope_cm-1_per_GPa": 6.5, "kinetic_energy_and_motion": "S 84%; stretches Cu–S"}, {"frequency_cm-1": 273, "symmetry": "A", "allowed_in": "Raman and infrared", "gruneisen_parameter": 1.39, "slope_cm-1_per_GPa": 5.1, "kinetic_energy_and_motion": "S 79%"}, {"frequency_cm-1": 280, "symmetry": "B", "allowed_in": "Raman and infrared", "gruneisen_parameter": 1.44, "slope_cm-1_per_GPa": 5.5, "kinetic_energy_and_motion": "S 82%"}, {"frequency_cm-1": 283, "symmetry": "A", "allowed_in": "Raman and infrared", "gruneisen_parameter": 1.88, "slope_cm-1_per_GPa": 7.2, "kinetic_energy_and_motion": "S 76%; stretches Cu–S"}, {"frequency_cm-1": 302, "symmetry": "A", "allowed_in": "Raman and infrared", "gruneisen_parameter": 1.2, "slope_cm-1_per_GPa": 4.9, "kinetic_energy_and_motion": "S 68%, Si 17%; stretches Cu–S"}, {"frequency_cm-1": 401, "symmetry": "B", "allowed_in": "Raman and infrared", "gruneisen_parameter": 1.04, "slope_cm-1_per_GPa": 5.7, "kinetic_energy_and_motion": "Si 83%"}, {"frequency_cm-1": 441, "symmetry": "A", "allowed_in": "Raman and infrared", "gruneisen_parameter": 1.26, "slope_cm-1_per_GPa": 7.5, "kinetic_energy_and_motion": "Si 57%, S 41%; stretches Si–S"}, {"frequency_cm-1": 484, "symmetry": "B", "allowed_in": "Raman and infrared", "gruneisen_parameter": 1.3, "slope_cm-1_per_GPa": 8.5, "kinetic_energy_and_motion": "Si 62%, S 38%; stretches Si–S"}], "bulk_modulus_GPa": 74, "percent_change_of_axes_for_1_percent_of_volume": {"a": 0.39, "b": 0.28, "c": 0.29}}, "ground_state": {"method": "r²SCAN", "program": "dft", "energy_above_hull_meV_per_atom": 12, "magnetic_order": "none"}, "notes_on_the_results": {"notes": ["A separate calculation of its harmonic spectrum, by frozen waves, found no imaginary mode at its own wavevectors."]}, "run_times": {"this_property": ["r²SCAN relaxation in a fixed cell, 7 runs (8 atoms, 240 k-points): from 8 s (1 step) to 29 s (5 steps) on 16 vCPUs (AMD EPYC), summing to 2.2 min.", "r²SCAN DFPT Γ-point phonons with their ground state, 4 runs (8 atoms): from 22 s (128 k-points) to 80 s (560 k-points) on 16 vCPUs (AMD EPYC), summing to 3.9 min.", "Together these used 98 vCPU-minutes."]}}